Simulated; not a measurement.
{"formula": "Ru3CuAl4", "space_group": "Pmmm", "property": "electric field gradients and quadrupole couplings", "method": {"name": "r²SCAN", "program": "dft", "known_error": "In our tests on 74 crystals, 83 quadrupole couplings of various elements lay typically 10% from the measured ones, and within 25% four times in five, though small ones can be far off."}, "notes": ["The gradients are for atoms at rest. Vzz is the tensor's principal value of largest size. A coupling is the size of eQVzz/h, for the isotope's tabulated quadrupole moment Q (Stone, IAEA, INDC(NDS)-0833, 2021). A site's number counts its element's sites in the structure's order."], "caution": "Some of these results are doubtful; see the notes after them.", "values": {"sites": {"Ru1": {"Vzz_1e21_V_per_m2": 0.98, "asymmetry": 0.47, "isotope": "101Ru", "quadrupole_coupling_size_MHz": 10.9, "highest_NQR_line_MHz": 3.15}, "Ru2": {"Vzz_1e21_V_per_m2": 1.09, "asymmetry": 0.35, "isotope": "101Ru", "quadrupole_coupling_size_MHz": 12.1, "highest_NQR_line_MHz": 3.56}, "Cu": {"Vzz_1e21_V_per_m2": 5.03, "asymmetry": 0.2, "Vzz_axis": "along a", "isotope": "63Cu", "quadrupole_coupling_size_MHz": 26.8, "highest_NQR_line_MHz": 13.5}, "Al1": {"Vzz_1e21_V_per_m2": -1.05, "asymmetry": 0.8, "isotope": "27Al", "quadrupole_coupling_size_MHz": 3.73, "highest_NQR_line_MHz": 1.02}, "Al2": {"Vzz_1e21_V_per_m2": 2.97, "asymmetry": 0.45, "isotope": "27Al", "quadrupole_coupling_size_MHz": 10.5, "highest_NQR_line_MHz": 3.04}, "Al3": {"Vzz_1e21_V_per_m2": 0.86, "asymmetry": 0.64, "isotope": "27Al", "quadrupole_coupling_size_MHz": 3.06, "highest_NQR_line_MHz": 0.86}}}, "structure": {"cell": {"a": 3.056, "b": 4.132, "c": 8.334}, "sites": [["Ru", "1a", 0, 0, 0], ["Ru", "2r", 0, 0.5, 0.2651], ["Cu", "1c", 0, 0, 0.5], ["Al", "1f", 0.5, 0.5, 0], ["Al", "1h", 0.5, 0.5, 0.5], ["Al", "2s", 0.5, 0, 0.2404]], "relaxed_in": "r²SCAN", "starting_structure": "a calculated one from the Alexandria database"}, "ground_state": {"method": "r²SCAN", "program": "dft", "energy_above_hull_meV_per_atom": 0, "magnetic_order": "none"}, "notes_on_the_results": {"notes": ["By Löwdin's projections, Cu's d orbitals hold 9.69 electrons, and dxy + dx²−y² − (dxz + dyz)/2 − dz² is −0.04, with z along the axis of Vzz. These counts move charge from anions to cations, so they compare only between sites with like neighbours, and to about 0.03 electron. A positive imbalance makes Vzz more positive, but uneven p orbitals, which aren't counted, often outweigh it.", "At Ru1, Ru2, Al1, Al2 and Al3, a coarser mesh of k-points may change the gradient by up to a quarter, or by 0.04 × 10²¹ V/m² where it is small.", "Where the asymmetry is near 1, Vzz's sign and axis say little."]}, "run_times": {"this_property": ["r²SCAN single point with electric field gradients, 2 runs (8 atoms): 11 s (1,836 k-points) and 17 s (3,724 k-points) on 16 vCPUs (AMD EPYC).", "r²SCAN single point (8 atoms, 768 k-points): 26 s on 4 vCPUs (AMD EPYC).", "Together these used 9.2 vCPU-minutes."]}}